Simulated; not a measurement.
{"property": "adsorption energy", "adsorbate": "SiF4", "adsorbate_name": "silicon tetrafluoride", "adsorbate_formula": "F4Si", "surface": "α-quartz SiO₂(0001) with 9.7 geminal silanols per nm²", "series": ["Adsorption of the compounds SiX4 on α-quartz SiO₂(0001) with 9.7 geminal silanols per nm², changing the ligands", "Adsorption of the compounds MF4 on α-quartz SiO₂(0001) with 9.7 geminal silanols per nm², changing the central atom M", "Adsorption of SiF4 on hydroxylated SiO₂, changing its form and face"], "definition": "The energy of the slab with one adsorbate, less those of the relaxed clean slab and the free adsorbate, so that a negative one means binding. It has no zero-point, thermal or spin–orbit term.", "method": "Plane-wave PAW DFT, with a dipole correction and Gaussian smearing of 0.01 eV, extrapolated to none. r²SCAN+rVV10 relaxed the slabs at a cutoff of 570 eV with the Γ point. rev-vdW-DF2, RPBE-D3, HSE06-D3 and ωB97M-V are self-consistent single points on those structures, at 510 eV (570 for ωB97M-V). D3 is the dftd3 library's, with zero damping for RPBE and Becke–Johnson damping for HSE06. The free adsorbate is in a box, at Γ. The DFT code's cutoffs are the middle of a smooth edge, and its single points have its search for lower electronic states. The slab's runs have no spin, and that with the adsorbate was tested for a magnetic state.", "slab": "The slab was cut from the bulk crystal, with five planes of Si. Its lowest layers are held at the bulk's places, and their cut bonds are capped with OH. Its top was annealed with the learned potential PET-MAD-S 1.6, and r²SCAN+rVV10 then chose among several forms. Its cell has 35 Si, 84 O and 28 H, and one adsorbate on one side, which is 0.70 per nm².", "search": "The learned potential PET-MAD with D3 and another learned potential proposed poses from 208 starts and 48 further moves. DFT took a few steps in 10 trials, and went on to relax 4. The search was for the whole molecule, and didn't look for its reactions, whose products may lie much lower. Starts were put in contact, so a barrier may lie between the gas and a structure here.", "known_errors": "Against 14 measured energies of small molecules on hydroxylated silica, r²SCAN+rVV10 failed our check. It missed them by 0.51 eV on average (95% of their mean), mostly binding too strongly, and changes between like cases by 0.30 eV (326%). The other methods' errors in the energies were 83% in rev-vdW-DF2, 78% in RPBE-D3, 101% in HSE06-D3 and 93% in ωB97M-V. All but one of those cases set a powder against the best site of a small patch of glass, which has deep hollows and strained Si. They leave out additions across a Si–O bond, by a rule made after the first results. On quartz, the one crystal, r²SCAN+rVV10's error was 5%. None of those adsorbates had F or Si. In 76 adsorptions of molecules on silicon and, less often, its oxide and nitride, mostly weak ones, the mean differences from our values corrected to CCSD(T) were 8% (0.05 eV) for r²SCAN+rVV10, 10% for rev-vdW-DF2, 12% for ωB97M-V, 15% for RPBE-D3 and 17% for HSE06-D3. In 70 random cases, two searches that were at least as thorough as this one differed by over 0.05 eV in five (by up to 1.2 eV, or about 50%), and in a sixth only one of them found a minimum with the molecule whole. So a lower structure is missed in a few per cent or more. In 25 cases, 1.3 to 2 times the area moved the energy by 0.02 eV on average (1%), and 0.19 at most. In 27 cases on nine crystalline faces, a slab half as thick again moved it by 0.01 eV on average (1%) and 0.08 at most, but on rutile TiO₂(110) the thickness moved it by up to 0.3 eV (12%).", "adsorption_energy_eV": {"r²SCAN+rVV10": -0.33, "rev-vdW-DF2": -0.22, "RPBE-D3": -0.21, "HSE06-D3": -0.27, "ωB97M-V": -0.31}, "agreement": "The 5 functionals agree on the sign. They span 0.12 eV, or 36% of r²SCAN+rVV10's value.", "in_r²SCAN+rVV10": {"geometry": {"about": "A bond here is a distance within 0.4 Å of the sum of two covalent radii, or 0.3 Å with H.", "binding": "No atom of it is within bonding distance of the surface, and it has no ordinary hydrogen bond.", "pair_that_comes_nearest_to_a_bond_ang": {"adsorbate Si to surface O": 3.0}, "height_of_its_lowest_F_over_the_outermost_O_ang": 1.56, "its_most_changed_bonds_free_and_adsorbed_ang": {"Si–F": [[1.559, 1.568], [1.559, 1.561], [1.559, 1.558], [1.559, 1.559]]}, "largest_move_in_the_slab_but_for_H_ang": {"O": 0.04}, "shortest_distance_to_its_periodic_images_ang": 10.5}, "parts_of_the_energy_eV": {"straining_the_slab": 0.01, "straining_the_adsorbate": 0.01, "joining_the_two_in_those_shapes": -0.35}, "rVV10's_term_within_the_whole_eV": -0.16, "bader_charges_e": {"net_on_the_adsorbate's_atoms": -0.02}, "dipole_of_the_free_adsorbate_debye": 0.0, "shift_of_the_vacuum_level_on_adsorption_eV": 0.04, "vibrations": {"about": "Harmonic and unscaled. The slab is fixed. Modes against the surface are rough, and those under 100 cm⁻¹ aren't listed.", "free_per_cm": [1028, 1026, 1025, 790, 381, 380, 380, 260, 259], "adsorbed_per_cm": [1029, 1015, 1004, 783, 382, 378, 370, 265, 263], "change_of_zero_point_energy_on_adsorption_eV": 0.02}, "structure": {"about": "In Å, from the slab's nearest atom, with z along the outward normal.", "cell_ang": [[12.878, 0.0, 0.0], [-6.439, 11.153, 0.0], [0.0, 0.0, 26.0]], "adsorbate": ["Si 1.13 -1.52 2.75", "F 0.48 -2.94 2.77", "F 2.13 -1.39 1.55", "F 0.03 -0.41 2.67", "F 1.94 -1.33 4.07"], "nearest_atoms_of_the_slab": ["H 0.00 0.00 0.00", "O -0.31 -1.81 0.13", "H 3.32 -3.55 0.11", "H 4.61 -1.60 0.03", "H 2.41 1.20 0.11", "O 1.85 -1.78 -1.40", "Si 0.61 -2.69 -0.91", "O 0.43 0.85 -0.20", "O 1.36 -3.94 -0.21", "O 4.28 -3.37 0.12", "H -1.26 -2.00 0.11", "H 0.95 -4.80 0.01", "O 3.36 1.41 0.12", "O 5.03 -0.74 -0.18", "Si 4.28 0.51 -0.89"]}}, "orbital_levels_from_the_vacuum_eV": {"about": "A thin slab's edges differ from a thick crystal's, and may be those of either face. An empty level within 1.2 eV of the vacuum is left out.", "r²SCAN+rVV10": {"clean_slab_over_the_whole_zone": {"highest_filled": -8.37, "lowest_empty": -1.91}, "free_adsorbate": {"highest_filled": -11.15}, "with_the_adsorbate_on_the_mesh": {"highest_filled": -8.42, "lowest_empty": -1.96, "shares_of_those_on_the_adsorbate": [0.0, 0.02]}}, "HSE06": {"clean_slab_over_the_whole_zone": {"highest_filled": -9.29, "lowest_empty": -1.64}, "free_adsorbate": {"highest_filled": -12.4}, "with_the_adsorbate_on_the_mesh": {"highest_filled": -9.34, "lowest_empty": -1.69, "shares_of_those_on_the_adsorbate": [0.0, 0.03]}}}, "runs_below": "They are those on the slab with its adsorbate, and any that ran out of memory. The references' had like inputs, and are left out with their warnings. The first steps were stopped after six on purpose, which the DFT code can call a failure.", "run_times": ["relaxations with a learned potential, and not DFT (152 atoms): 14 s on one shared H100.", "search for poses with the learned potential PET-MAD-S 1.6.0 and D3 (152 atoms): 1,364 s on 16 vCPUs (Intel Xeon).", "r²SCAN+rVV10 first steps from several poses in the DFT code, 3 runs (152 atoms): 160 to 332 s each on 8 vCPUs (AMD EPYC).", "r²SCAN+rVV10 relaxation, 4 runs (152 atoms): 46 to 105 s each on 8 vCPUs (AMD EPYC).", "r²SCAN+rVV10 forces at displaced structures, for vibrations, in the DFT code (152 atoms): 889 s on 8 vCPUs (AMD EPYC).", "r²SCAN+rVV10 single point, 2 runs (152 atoms): 131 to 150 s each on 8 vCPUs (AMD EPYC).", "rev-vdW-DF2 and RPBE single points (152 atoms): 43 s on 8 vCPUs (AMD EPYC).", "HSE06 single point (152 atoms): 17 s on one H200.", "ωB97M-V single point (152 atoms): 19 s on one H200."]}